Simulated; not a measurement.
{"formula": "BaAg2Te2", "space_group": "P-1", "property": "band gap", "method": {"name": "HSE06, without phonons or spin–orbit coupling, but for the values that name the coupling", "program": "dft", "known_error": "In our tests on 80 compounds of Cu or Ag, HSE06 missed the measured gap by 0.35 eV on average, and was usually too narrow."}, "notes": ["The change that spin–orbit coupling makes to the gap is from HSE06 made self-consistent with it."], "caution": "The crystal's structure or ground state is in some doubt; see the notes after the results.", "structure": {"cell": {"a": 4.771, "b": 7.091, "c": 9.355, "alpha": 83.93, "beta": 77.74, "gamma": 81.77}, "sites": [["Ag", "2i", 0.0798, 0.1527, 0.0719], ["Ag", "2i", 0.3916, 0.3713, 0.2129], ["Ba", "2i", 0.2359, 0.2369, 0.6477], ["Te", "2i", 0.1558, 0.7421, 0.6322], ["Te", "2i", 0.3696, 0.754, 0.089]], "relaxed_in": "r²SCAN+rVV10", "starting_structure": "a calculated one from the Alexandria database"}, "values": {"band_gap_eV": 1.66, "gap_type": "direct", "valence_top_at": "Γ", "conduction_bottom_at": "Γ", "least_direct_gap_eV": 1.66, "band_gap_with_spin_orbit_eV": 1.48, "least_direct_gap_with_spin_orbit_eV": 1.48}, "ground_state": {"method": "r²SCAN+rVV10", "program": "dft", "energy_above_hull_meV_per_atom": 44, "band_gap_eV": 1.31, "band_gap_with_spin_orbit_eV": 1.17, "magnetic_order": "none"}, "notes_on_the_results": {"notes": ["The remaining notes are on the crystal's structure and ground state.", "The crystal lies 44 meV per atom above another structure of this formula, one from the Materials Project in space group Pnma."]}, "run_times": {"this_property": ["HSE06 single point with band energies (10 atoms, 63 k-points, bands at 10 k-points): 29 s on 32 vCPUs (AMD EPYC).", "HSE06 single point (10 atoms, 16 k-points): 11 s on 16 vCPUs (Intel Xeon).", "HSE06+SOC single point (10 atoms, 16 k-points): 64 s on 16 vCPUs (AMD EPYC).", "Together these used 35 vCPU-minutes."]}}